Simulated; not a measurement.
{"formula": "CaLaAuSi3", "space_group": "Fmmm", "property": "Bader charges", "method": {"name": "r²SCAN, with Bader's analysis of the density", "program": "our DFT code", "known_error": "In our tests on over 100 crystals, our DFT code's and VASP's mean charges of an element differed by 0.01 e in the median, and by about 0.3 e at most, in perchlorates, where our DFT code's match a calculation with all the electrons."}, "notes": ["Sites are numbered by element in the order of the structure's list, and are given only where an element's atoms differ by 0.05 e or more.", "A Bader charge is not an oxidation state: in a salt it's usually smaller, and in an alloy it also counts how the atoms share the space.", "Our own script averages the atoms' charges, and gives any maximum of the density on a bond between two like atoms of a non-metal or metalloid to those atoms.", "Electrons between the atoms, as in an electride, count as an atom's unless the density has a maximum there.", "The values leave out spin–orbit coupling."], "values": {"mean_charges_e": {"Ca": 1.43, "La": 1.47, "Au": -1.5, "Si": -0.47}, "charges_of_unlike_sites_e": {"Si1": -0.42, "Si2": -0.49}, "mean_basin_volumes_Å3": {"Ca": 14.2, "La": 22.5, "Au": 29.5, "Si": 21.7}}, "structure": {"cell": {"a": 8.263, "b": 8.847, "c": 14.355}, "sites": [["Ca", "8f", 0.25, 0.25, 0.25], ["La", "8h", 0, 0.2444, 0], ["Au", "8i", 0, 0, 0.3306], ["Si", "8i", 0, 0, 0.1632], ["Si", "16n", 0.247, 0, 0.082]], "relaxed_in": "r²SCAN", "starting_structure": "a calculated one from the Open Quantum Materials Database"}, "ground_state": {"method": "r²SCAN", "program": "our DFT code", "energy_above_hull_meV_per_atom": 0, "magnetic_order": "none"}, "run_times": {"this_property": ["Our DFT code, r²SCAN single point with Bader charges (12 atoms, 360 k-points): 14 s on 16 vCPUs (AMD EPYC)."]}}